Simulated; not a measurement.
{"formula": "Ba5In2Bi6", "space_group": "Pbam", "property": "orbital make-up of the electronic states", "method": {"name": "r²SCAN+rVV10, with Löwdin's projections of the states", "program": "our DFT code", "known_error": "In our tests on 61 crystals, our DFT code and VASP agreed within 0.05 eV on a centre and 1 point on a share nine times in ten, but another choice of orbitals often changes a share by 10 to 60% of itself, and typically moves a centre by 0.1 eV, or by 0.3 for an early metal's d and 0.7 for a metal's p."}, "notes": ["Our DFT code projects the states on free atoms' orbitals, made orthogonal by Löwdin's method, and our own script averages over energy, so counts and shares are approximate.", "A shell's centre is the mean energy of the middle 80% of its filled states, over all its element's atoms, and its marks are the means around their 10% and 90% points. Its count includes its share of the bonds, so a formally empty shell has one too.", "Energies are from the Fermi level, and states are counted down to −17 eV. A shell may have gaps between its marks, so its centre is a mean and needn't be a level. Weight in a distant band can pull a mark far out, and the centre too.", "Densities of states are of both spins, and are converged to about 5%, except beside narrow peaks and in dips. Those at the Fermi level are averaged over about 0.1 eV, so beside a steep edge they take in its tail.", "The rest of the states lies in shells that aren't named, such as most elements' outer s, or in no orbital, as between the atoms. Most metals' empty p shells aren't projected on, so their neighbours' counts and shares take in part of that weight.", "The empty d shell of Ba is projected on for the shares, and not for the counts.", "The d shell of Ba is wide enough to take in part of the neighbours' states, so its weight at the Fermi level can be too high.", "These states are calculated without spin–orbit coupling, which would split Ba 5p, Bi 6p and In 5p."], "caution": "The crystal's structure or ground state is in some doubt; see the notes after the results.", "values": {"filled_shells": {"Ba 5p": {"electrons_per_atom": 6.0, "centre_eV": -13.89, "lower_mark_eV": -14.1, "upper_mark_eV": -13.5}, "In 5s": {"electrons_per_atom": 1.2, "centre_eV": -5.55, "lower_mark_eV": -9.3, "upper_mark_eV": -4.6}, "In 5p": {"electrons_per_atom": 2.0, "centre_eV": null, "lower_mark_eV": null, "upper_mark_eV": -1.4}, "Bi 6s": {"electrons_per_atom": 1.8, "centre_eV": -10.39, "lower_mark_eV": -11.7, "upper_mark_eV": -8.7}, "Bi 6p": {"electrons_per_atom": 4.2, "centre_eV": -1.72, "lower_mark_eV": -4.0, "upper_mark_eV": -0.8}}, "states_at_the_fermi_level_per_eV_per_atom": 0.038, "mean_states_per_eV_per_atom_in_ranges_from_the_fermi_level": {"−1.5 to 0 eV": 0.69, "−0.3 to 0 eV": 0.083, "0 to 0.3 eV": 0.056, "0 to 1.5 eV": 0.34}, "shares_at_the_fermi_level_percent": {"Bi 6p": 65, "Ba 5d": 19, "In 5s": 5, "In 5p": 3, "Bi 6s": 3, "the rest": 5}, "states_at_the_fermi_level_per_eV_per_atom_of_its_element": {"Ba 5d": 0.019, "In 5s": 0.013, "In 5p": 0.008, "Bi 6s": 0.002, "Bi 6p": 0.054}}, "structure": {"cell": {"a": 13.564, "b": 15.592, "c": 4.903}, "sites": [["Ba", "2a", 0, 0, 0], ["Ba", "4g", 0.0876, 0.2496, 0], ["Ba", "4g", 0.1694, 0.5211, 0], ["In", "4h", 0.1728, 0.7116, 0.5], ["Bi", "4g", 0.1647, 0.8206, 0], ["Bi", "4h", 0.0181, 0.4039, 0.5], ["Bi", "4h", 0.1561, 0.0939, 0.5]], "relaxed_in": "r²SCAN+rVV10", "starting_structure": "a calculated one from the Alexandria database"}, "ground_state": {"method": "r²SCAN+rVV10", "program": "our DFT code", "energy_above_hull_meV_per_atom": 0, "magnetic_order": "none"}, "notes_on_the_results": {"notes": ["Part of In 5p lies far down, among the s bands, which pull its lower mark down to −10.8 eV, and can pull its centre too, which comes out at −3.36 eV, so neither is given as a value.", "Within 1.5 eV of the Fermi level the density of states, per eV and atom and averaged over about 0.1 eV, is highest (1.28) at −1.00 eV. It stays above half of that from −2.38 to −0.68 eV, which reaches beyond those 1.5 eV. Within 1.5 eV of the Fermi level it is lowest (0.032) at +0.05 eV.", "The remaining notes are on the crystal's structure and ground state.", "The ground state's bands, in r²SCAN+rVV10, touch or overlap only slightly, and that functional can close a real gap.", "Spin–orbit coupling takes the ground state's density of states at the Fermi level from 0.04 to 0.07 per eV per atom."]}, "run_times": {"this_property": ["Our DFT code, r²SCAN+rVV10 single point with density of states, 2 runs (26 atoms, 63 k-points, 350-point k-mesh for the density of states): 2.7 to 5.6 min each on 16 vCPUs.", "Of these, the runs added for the analysis of the shells (methods run: r²SCAN+rVV10) used 90 vCPU-minutes.", "Of these, the runs added for the analysis of the Fermi level (methods run: r²SCAN+rVV10) used 43 vCPU-minutes.", "A calculation may also rest on runs that weren't added for it."]}}